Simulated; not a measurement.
{"formula": "Tl3AsS4", "space_group": "Pnma", "property": "an insulator's quasiparticle gap, as photoemission measures it", "method": {"name": "a repeat of G₀W₀, starting from the crystal as relaxed in r²SCAN+rVV10", "program": "VASP 6.6.1", "settings": {"start": "r²SCAN"}, "as_run": ["VASP couldn't repeat G₀W₀ from r²SCAN. Its runs for the basis gave no result. GW on this cell needed more memory than we give it."], "the_first_calculation_in_general": "One step of many-body perturbation theory corrects a starting functional's band edges for screened exchange and correlation. Excitons, phonons and spin–orbit coupling, which usually lower absorption edges, are left out. Started from r²SCAN it averaged 0.1 eV above 24 simple solids' measured gaps, and started from HSE06 0.3, scattering by 0.2. From r²SCAN, shallow filled d levels left gaps too narrow, by 1.4 eV in CuCl and 0.5 in ZnO, probably partly because our basis is incomplete. Our DFT code calculates the quasiparticle levels. Our own scripts extrapolate them in plane waves and k-points, interpolate the corrections onto the crystal's denser bands, and for heavy atoms may estimate spin–orbit coupling from its effect in r²SCAN."}, "values": {}, "structure": {"cell": {"a": 8.889, "b": 10.781, "c": 9.083}, "sites": [["Tl", "4c", 0.1121, 0.25, 0.1098], ["Tl", "8d", 0.0633, 0.5485, 0.3045], ["As", "4c", 0.2187, 0.25, 0.5271], ["S", "4c", 0.1936, 0.25, 0.7674], ["S", "4c", 0.494, 0.25, 0.0674], ["S", "8d", 0.1565, 0.5854, 0.9644]], "relaxed_in": "r²SCAN+rVV10", "starting_structure": "a measured one from the Crystallography Open Database"}, "notes_on_the_results": {"notes": ["VASP couldn't repeat G₀W₀ from r²SCAN. Its runs for the basis gave no result. GW on this cell needed more memory than we give it.", "On its main run's k-points VASP gives 2.69 eV and our DFT code 2.70. VASP's figure is set aside, since the two codes' PAW files differ in so small a basis."]}, "run_times": {"this_calculation": ["VASP, G₀W₀@r²SCAN quasiparticle energies with their ground state, 2 runs (32 atoms, 1 k-point): 42 min (2,340 bands, 105 eV screening cutoff) and 52 min (2,220 bands, 100 eV screening cutoff) on 60 vCPUs (AMD EPYC).", "VASP, G₀W₀@r²SCAN quasiparticle energies with their ground state, out of memory (32 atoms, 1 k-point, 165 eV screening cutoff): 4.6 min on 60 vCPUs (Intel Xeon).", "Together these used 98 vCPU-hours."]}}